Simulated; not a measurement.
{"formula": "SrAu12Al6", "space_group": "R-3m", "property": "relaxed structure and formation energy", "method": {"name": "r²SCAN", "program": "our DFT code", "known_error": "On alloys and other crystals with few anions or none in our tests, it missed measured formation enthalpies by 0.05 eV per atom and volumes by 1.5% on average. Its competing phases and elements may have used any of our builds. Put on one zero, their energies agreed within 0.13 meV per atom in nine of ten, but about one magnetic run in fifty ended in another state."}, "notes": ["A learned potential took the relaxation's first steps, and DFT finished it. No distortion of lower symmetry was looked for, except any that an order of spins or orbitals brings, so the crystal may be unstable against one.", "The values with spin–orbit coupling rest on a further run, with no atom moved. All the others leave it out. In our tests on six compounds, our DFT code and VASP differed by 0.01 eV per atom on average in the coupling's effect on the formation energy.", "The hull is built from a list of measured and predicted phases of these elements, in the same method. Most of those were relaxed by a learned potential and then loosely by DFT, which in a few left the potential's cell as it was.", "In our tests the cohesive energies of 22 transition metals missed by 0.4 eV per atom on average, and a compound carries its elements' errors in proportion.", "The states at the Fermi level are averaged over about 0.1 eV.", "A label such as Au1 counts that element's sites, in the structure's order.", "The formation energy is relative to fcc Sr (ferromagnetic in r²SCAN, unlike the real metal; the moments lower that metal by about 8 meV per Sr atom), fcc Au and fcc Al.", "Our list of phases has no other structure of this formula, so none was compared."], "values": {"formation_energy_eV_per_atom": -0.373, "energy_above_hull_meV_per_atom": 63, "cohesive_energy_eV_per_atom": 3.76, "band_gap_eV": 0.0, "states_at_fermi_level_per_eV_per_atom": 0.27, "unenhanced_sommerfeld_coefficient_mJ_per_K2_per_mol_of_atoms": 0.65, "density_g_per_cm3": 12.19, "volume_Å3_per_atom": 18.74, "magnetic_order": "none", "formation_energy_with_spin_orbit_eV_per_atom": -0.386, "band_gap_with_spin_orbit_eV": 0.0, "states_at_fermi_level_with_spin_orbit_per_eV_per_atom": 0.28, "dimensions_of_bonding": 3, "is_polar": false, "nearest_neighbours_Å": {"Au–Al": 2.61, "Sr–Au": 3.2}, "neighbours": {"Sr": "18 Au (6 at 3.20 and 12 at 3.97 Å)", "Au1": "4 Al (2 at 2.61 and 2 at 2.68 Å), 5 Au (1 at 2.81, 2 at 2.82 and 2 at 3.11 Å) and 2 Sr at 3.97 Å [2 more Au at 3.58 Å]", "Au2": "4 Al (2 at 2.65, 1 at 2.71 and 1 at 3.00 Å), 5 Au (2 at 2.82, 2 at 2.99 and 1 at 3.40 Å) and 1 Sr at 3.20 Å", "Al": "8 Au at 2.61 to 3.00 Å"}, "shortest_distances_of_other_pairs_Å": {"Al–Al": 3.18}, "lowest_mixture_of_other_formulas": [{"formula": "Au7Al4", "space_group": "P2_1/m", "share_of_atoms": 0.651, "formation_energy_eV_per_atom": -0.349, "structure_is_from": "our own calculations"}, {"formula": "Sr2Au9Al3", "space_group": "C2/c", "share_of_atoms": 0.276, "formation_energy_eV_per_atom": -0.571, "structure_is_from": "Alexandria"}, {"formula": "Sr2Au6Al3", "space_group": "R-3c", "share_of_atoms": 0.072, "formation_energy_eV_per_atom": -0.702, "structure_is_by_analogy": true}], "energy_above_that_mixture_meV_per_atom": 63}, "structure": {"cell": {"a": 11.803, "c": 8.855}, "sites": [["Sr", "3a", 0, 0, 0], ["Au", "18g", 0.3811, 0, 0.5], ["Au", "18h", 0.0844, 0.9156, 0.3038], ["Al", "18h", 0.1375, 0.8625, 0.5841]], "relaxed_in": "r²SCAN", "before_relaxation": {"source": "a calculated one from the Alexandria database", "space_group": "R-3m", "cell": {"a": 11.936, "c": 8.917}, "sites": [["Sr", "3a", 0, 0, 0], ["Au", "18g", 0.3812, 0, 0.5], ["Au", "18h", 0.0847, 0.9153, 0.3047], ["Al", "18h", 0.1376, 0.8624, 0.5834]]}}, "notes_on_the_results": {"notes": ["No lower state came from starting with parallel spins."]}, "run_times": {"relaxation_and_ground_state": ["The learned potential PET-MAD, first guess at the structure, which DFT may not use (19 atoms): 11 s on 4 vCPUs (AMD EPYC).", "Our DFT code, r²SCAN single point, 2 runs (19 atoms): 22 s (100 k-points, light settings) and 32 s (3×3×3 k-mesh, spin-polarised) on 4 vCPUs (Intel Xeon).", "Our DFT code, r²SCAN single point, 3 runs (19 atoms): from 10 s to 19 s (both of those: 100 k-points, spin-polarised, light settings) on 16 vCPUs (Intel Xeon), summing to 48 s.", "Our DFT code, r²SCAN relaxation, 2 runs (19 atoms): 13 s (5×5×5 k-mesh, 6 steps) and 39 s (7×7×7 k-mesh, 5 steps) on 16 vCPUs (Intel Xeon).", "Our DFT code, r²SCAN single point with band energies (19 atoms, 175 k-points, bands at 103 k-points): 59 s on 16 vCPUs (Intel Xeon).", "Our DFT code, r²SCAN single point with density of states (19 atoms, 4×4×4 k-mesh, 8×8×8 k-mesh for the density of states): 15 s on 16 vCPUs (Intel Xeon).", "Our DFT code, r²SCAN+SOC single point with density of states (19 atoms, 4×4×4 k-mesh, 8×8×8 k-mesh for the density of states): 98 s on 16 vCPUs (Intel Xeon).", "Together these used 77 vCPU-minutes."]}}